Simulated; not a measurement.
{"step": "Si–H → H in one of that atom's back bonds, in a cell of charge −1", "site": "a dangling bond on Si, backed by two O and one Si", "place": "1.4 Å into the amorphous SiO₂ from interface 1, strained Si₀.₇₅Ge₀.₂₅(110) under SiO₂", "stack": "SiO₂ on strained Si₀.₇₅Ge₀.₂₅(110)", "series": ["H that leaves one passivated site, to end in a back bond (at H123, a dangling bond on Si, backed by two O and one Si) in a stack of SiO₂ on strained Si₀.₇₅Ge₀.₂₅(110), by the charge", "the step X–H → H in one of that atom's back bonds, in a cell of charge −1 (X is the site's own atom), at the dangling bonds in a stack of SiO₂ on strained Si₀.₇₅Ge₀.₂₅(110)", "X–H → H in one of that atom's back bonds, in a cell of charge −1 (X is the site's own atom), at the dangling bond that H123 leaves in a stack of SiO₂ on Si(110), and in stacks of the same bonding, by the channel's share of Ge"], "model": "The clean cell has 231 atoms and is 10.9 × 11.5 Å in the plane. It repeats 19 Å of Si₀.₇₅Ge₀.₂₅ and 12 Å of amorphous SiO₂, with no vacuum. In the plane the Si₀.₇₅Ge₀.₂₅ has r²SCAN's lattice constant of Si (a = 5.444 Å). The alloy has its share of Ge in each plane, at random, but its atoms that bond to the film's anions are all Si, and so are those that bear H. Its band edges are those of a 16-atom cell, which in r²SCAN lay within 0.06 eV (about 10% of the gap) of the mean of six random 64-atom ones. The film is one small, fully bonded network of about 2.3 g/cm³, which stands in for the glass. The channel's atoms with one, two and three bonds to O number 10, 1 and 0 at interface 1, and 10, 0 and 0 at interface 2. The cell has the bonds of a model of SiO₂ on Si(110). That is one of 48 networks that were annealed by switching bonds under a model of springs, with six H atoms on chosen sorts of site. The learned potential PET-MAD relaxed the lowest, and r²SCAN chose among eight for a low energy, a clean gap, a small field in the channel and a usual density. The cell was aged until 47 anneals and pushes with PET-MAD proposed nothing that r²SCAN put 0.01 eV lower. r²SCAN then relaxed its atoms and its period. A real interface has many local structures, and this is only one.", "method": "Plane-wave PAW DFT in our DFT code, with waves that fade out about a cutoff of 510 eV and end at 561, the one k-point (¼, ¼, ¼) and 0.01 eV of Gaussian smearing. A model of springs sketched routes for this step, with its possible partners and the sides from which they meet. PET-MAD and another learned potential followed those, and proposed 2 routes. The meta-GGA r²SCAN took a single point at each one's top, and relaxed the ends of each, with all atoms free in a fixed lattice. It ran a climbing-image nudged elastic band of five inner images on 1 of them. The screened hybrid HSE06 then relaxed that route's ends and band again. The values in the double range-separated hybrid HISS are single points on HSE06's structures. A charge's periodic images are removed by this study's own solution of Komsa and Pasquarello's model for layered dielectrics. A band edge is the bulk's in the same functional, lined up by the potential in its layer. Every functional's start, top and end were solved with a search for lower electronic states. This is one step at one site of one model, and another mechanism can be lower. The energies have no vibrations, tunnelling or temperature.", "known_errors": "Against 10 measured activation energies of H₂'s reaction with dangling bonds and of the H's loss, with zero-point terms, HSE06 was 0.35 eV off on average (16% of their size). That missed our marks, but beat predicting no change between like cases. The others' mean misses were: HISS 0.36 eV (17%), r²SCAN 0.39 eV (18%). At the Si and Ge of a channel, its barriers counted from H₂ in the gas were on average 0.33 eV too low (21%), and its energies to free an H atom 0.48 eV too high (18%). Some of the measured barriers count from H₂ dissolved in the oxide, which could move that first error by 0.1 eV (6%) either way. Those are all in Si, SiGe, SiC or SiO₂, and no other material's, passivant's or step's energy was checked. In 162 cases drawn at random, a wider search from another seed found a top over 0.1 eV lower in r²SCAN for 11, by up to 1.05 eV (65% of its barrier). In 124 cases, VASP's r²SCAN barrier on the same structures differed by 0.01 eV on average (0.9%).", "notes": ["In HSE06 and r²SCAN H232 ends on Si113 alone, and not midway in a bond.", "In r²SCAN the program warned that an end may lie above its minimum, which would make the barrier from it too low.", "In r²SCAN another route's start, with the reactants placed otherwise, lies 2.01 eV under this one's, so the barrier from there is that much higher.", "In HSE06, HISS and r²SCAN the end has an electron in the stack's own bands, or on atoms further from the site. Its energy then may depend on this thin cell, so no barrier or reaction energy uses it."], "conventions": "The reaction energy is the end's less the start's. Each is this route's own local minimum, with the reactants or the products side by side, and their lowest form can lie well under it. Atoms keep their numbers in the clean stack, but for added ones and the site's own H, which follow those, and z runs across the layers. Each near atom is given in one periodic image, so a bond may cross the cell's edge. An IAO charge is an atom's charge in our DFT code's intrinsic atomic orbitals. This thin cell's gap is wider than the bulk's, so it can hold a carrier on atoms that it would leave in a thick layer.", "bonds_in_HSE06": {"broken": ["Si122–H232"], "formed": ["Si113–H232"]}, "barrier_eV": {"HSE06": 0.25, "HISS": 0.35, "r²SCAN": 0.23}, "eV over the neutral passivated site alone and an electron at the conduction edge of Si₀.₇₅Ge₀.₂₅": {"start": {"HSE06": 2.61, "HISS": 2.69, "r²SCAN": 2.57}, "top": {"HSE06": 2.86, "HISS": 3.04, "r²SCAN": 2.79}}, "agreement_of_the_functionals": {"spread_of_the_barrier": "0.12 eV, or 48% of HSE06's barrier"}, "paths": {"HSE06": {"distance_along_it_angstrom": [0.0, 0.79, 1.53, 2.48, 3.39, 4.04, 4.84], "uncorrected_energy_eV": [0.0, 0.23, 0.12, -0.15, -0.31, -0.23, -0.36], "lengths_angstrom": {"Si113–Si122": [3.12, 3.1, 3.26, 3.45, 3.01, 3.51, 4.09], "Si113–H232": [2.79, 2.03, 1.59, 1.48, 1.49, 1.48, 1.47], "Si122–H232": [1.48, 1.55, 1.77, 2.08, 2.11, 2.43, 2.87]}}, "r²SCAN": {"distance_along_it_angstrom": [0.0, 0.25, 1.0, 1.79, 2.82, 3.46, 4.52], "uncorrected_energy_eV": [0.0, 0.01, 0.21, 0.11, -0.09, -0.16, -0.26], "lengths_angstrom": {"Si113–Si122": [3.16, 3.03, 3.12, 3.28, 3.34, 3.25, 4.09], "Si113–H232": [2.83, 2.71, 2.06, 1.59, 1.49, 1.48, 1.47], "Si122–H232": [1.48, 1.48, 1.55, 1.77, 2.02, 2.29, 2.89]}}}, "hydrogen's_vibrations_in_r²SCAN": {"moving_atoms_with_all_others_held": ["H232"], "harmonic_modes_per_cm": {"start": [649, 783, 2126], "top": ["550i", 821, 1729], "end": [603, 650, 2266]}, "zero_point_energy_to_add_eV": {"barrier": {"H": -0.062, "D": -0.044}, "reverse_barrier": {"H": -0.06, "D": -0.042}, "reaction_energy": {"H": -0.002, "D": -0.002}}}, "rates": {"about": "Estimates as (kT/h) exp(−barrier/kT), with any zero-point term above, and with no entropy or tunnelling. They are for atoms that already lie as at that end, so the supply of a reactant isn't in them. A barrier under 0.15 eV has none, nor has a path with no top between its ends, or an end that is held or that lies over a dip. The isotope ratio is from the harmonic partition functions of the modes above. An error of 0.1 eV is a factor of 18 at 125 °C, and of 6 at 400 °C.", "forward at 125 °C": {"log10_per_second": {"HSE06": 10.5, "HISS": 9.3, "r²SCAN": 10.8}, "spread_in_decades": 1.5, "rate_over_that_with_D_for_every_moving_H": 1.9}, "forward at 400 °C": {"log10_per_second": {"HSE06": 11.7, "HISS": 11.0, "r²SCAN": 11.9}, "spread_in_decades": 0.9, "rate_over_that_with_D_for_every_moving_H": 1.6}}, "electrons_in_HSE06": {"gap of Si₀.₇₅Ge₀.₂₅, eV": 0.9, "start": {"iao_charges": {"H232": -0.14, "Si122": 1.04, "Si113": -0.34}, "hirshfeld_spins": {"Si122": 0.6}, "localised orbitals over the valence edge of Si₀.₇₅Ge₀.₂₅": [{"eV": 0.48, "spin": "down", "filling": 1.0, "largest_shares": {"Si113": 0.39, "Si117": 0.06}}, {"eV": 0.53, "spin": "up", "filling": 1.0, "largest_shares": {"Si113": 0.36}}]}, "top": {"iao_charges": {"H232": -0.12, "Si122": 0.87, "Si113": -0.19}, "hirshfeld_spins": {"Si122": 0.36, "Si113": 0.17, "H232": 0.07, "Ge105": 0.06}, "localised orbitals over the valence edge of Si₀.₇₅Ge₀.₂₅": [{"eV": 0.55, "spin": "down", "filling": 1.0, "largest_shares": {"Si113": 0.23, "Si122": 0.2, "H232": 0.08, "Si117": 0.05}}, {"eV": 0.76, "spin": "up", "filling": 1.0, "largest_shares": {"Si113": 0.31, "Si122": 0.09, "Ge105": 0.08, "H232": 0.07}}]}, "end": {"iao_charges": {"H232": -0.07, "Si122": 0.95, "Si113": 0.03}, "hirshfeld_spins": {"Si60": 0.02, "Si70": 0.02, "Si39": 0.01, "Si48": 0.01}}}, "ends_in_HSE06": {"start": [{"atom": "H232", "bonds_angstrom": {"Si122": 1.484}}, {"atom": "Si122", "bonds_angstrom": {"H232": 1.484, "O228": 1.618, "O189": 1.625}, "bond_angles_degrees": [110.8, 111.5, 116.8]}, {"atom": "Si113", "bonds_angstrom": {"Si117": 2.337, "Si118": 2.357, "Ge105": 2.412}, "bond_angles_degrees": [98.9, 102.4, 109.5]}], "end": [{"atom": "H232", "bonds_angstrom": {"Si113": 1.471}}, {"atom": "Si122", "bonds_angstrom": {"O189": 1.639, "O228": 1.641}, "bond_angles_degrees": [105.6]}, {"atom": "Si113", "bonds_angstrom": {"H232": 1.471, "Si117": 2.34, "Si118": 2.355, "Ge105": 2.4}, "bond_angles_degrees": [99.3, 106.7, 109.3, 110.6, 111.6, 117.7]}]}, "near_atoms_in_HSE06_angstrom": {"start": {"H232": [-0.29, 0.0, 0.66], "Si122": [1.11, -0.01, 1.15], "Si113": [0.71, 0.04, -1.94], "O228": [1.89, 1.33, 0.7], "O189": [1.84, -1.42, 0.83], "O193": [-1.59, 2.15, -0.82], "Si118": [-0.66, 1.94, -2.19], "O205": [-1.5, -2.4, -1.01], "Si117": [-0.56, -1.89, -2.29], "O202": [-0.94, -1.79, 2.65], "O175": [-3.12, -0.71, 1.91], "Si157": [2.67, -2.59, 0.09], "Si130": [-2.01, -0.66, 3.11], "Si154": [2.53, 2.72, 0.21], "O163": [-1.69, 0.93, 3.29], "O197": [1.59, 3.64, -0.73], "O186": [1.76, -3.54, -0.86], "O207": [-3.46, 1.78, 0.93], "Si142": [-4.0, 0.25, 0.94], "H129": [1.29, 1.31, 3.82], "O226": [3.86, -1.95, -0.78], "Ge105": [1.97, 0.04, -4.0], "Si119": [0.93, -3.69, -2.3], "Si109": [0.7, 3.86, -2.11], "O227": [3.88, 2.36, -0.62], "O222": [2.72, 3.57, 1.57], "O128": [1.59, 1.9, 4.52], "O160": [4.02, 1.36, 3.59]}, "top, those over 0.1 Å from the start": {"H232": [0.0, 0.0, 0.0], "Si113": [0.61, 0.04, -1.94], "O228": [2.02, 1.27, 0.63], "O227": [3.95, 2.44, -0.62]}, "end, those over 0.1 Å from the start": {"H232": [1.56, 0.02, -1.19], "Si122": [1.6, 0.02, 1.69], "Si113": [0.56, 0.06, -2.27], "O189": [1.88, -1.33, 0.81], "Si118": [-0.7, 2.05, -2.2], "H129": [1.32, 1.26, 3.96], "Ge105": [2.04, 0.07, -4.16]}}, "run_times": ["r²SCAN relaxation in our DFT code (231 atoms): 51 s on 16 vCPUs (AMD EPYC).", "r²SCAN single point with a search for lower states in our DFT code, 4 runs (231 atoms): 155 to 331 s each on 16 vCPUs (AMD EPYC).", "sketches of the reaction's routes from a model of springs: 6 s on 2 vCPUs (AMD EPYC).", "searches for saddles and their ends with a learned potential, and not DFT (231 atoms): 29 s on one shared H100.", "r²SCAN single point in our DFT code, 2 runs (231 atoms): 226 to 255 s each on 16 vCPUs (Intel Xeon).", "r²SCAN relaxation of a reaction's end in our DFT code, 4 runs (231 atoms): 351 to 519 s each on 16 vCPUs (AMD EPYC 9755, Intel Xeon).", "search of the reaction's routes with the learned potential PET-MAD (231 atoms): 407 s on 16 vCPUs (AMD EPYC).", "r²SCAN elastic band in our DFT code (231 atoms): 2,085 s on 32 vCPUs (AMD EPYC).", "HSE06 relaxation in our DFT code (231 atoms): 279 s on 16 vCPUs (AMD EPYC).", "HSE06 single point with a search for lower states in our DFT code (231 atoms): 31 s on one H200.", "HSE06 relaxation of a reaction's end in our DFT code, 2 runs (231 atoms): 587 to 748 s each on 16 vCPUs (AMD EPYC, Intel Xeon).", "HSE06 elastic band in our DFT code (231 atoms): 8,241 s on 32 vCPUs (AMD EPYC).", "HSE06 single point with a search for lower states in our DFT code, 3 runs (231 atoms): 37 to 51 s each on one H100.", "HISS single point with a search for lower states in our DFT code, 3 runs (231 atoms): 50 to 64 s each on one H100.", "HISS single point with a search for lower states in our DFT code (231 atoms): 48 s on one H200.", "r²SCAN displacements of hydrogen in our DFT code, 3 runs (231 atoms): 339 to 833 s each on 16 vCPUs (AMD EPYC, Intel Xeon)."]}